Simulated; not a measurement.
{"formula": "HfFe2Pd8", "space_group": "C2/m", "property": "magnetocrystalline anisotropy and orbital moments", "method": {"name": "r²SCAN with spin–orbit coupling, in the projected form, by second variation, summed by tetrahedra", "program": "dft", "known_error": "On 20 ferromagnetic metals in our tests, given their measured structures and orders, it had the measured easy direction for 16 and the anisotropy constant within a factor of two for 10, but another order can reverse its sign. r²SCAN has no unique form for spins that can tilt. On 60 random magnets with small cells, in the DFT code but with smearing, older PAW data and coarser k-meshes, the spin–orbit part in its multicollinear form, which we trust less, differed from the projected form's by a median of 21%, and had the other sign for 6. In the projected form, second variation came within 10% of self-consistent runs for 56 of the 58 of those that had both."}, "notes": ["The anisotropy field is 2K/M, the magnetic hardness is √(K/μ₀M²), and the bound on the energy product is for a coercivity as large as that field.", "With so heavy an element, second variation can be a third off a self-consistent result.", "The anisotropy is for 0 K, and includes the dipolar energy. We haven't tested the orbital moments against measurements.", "An element's sites are numbered as they come in the structure.", "The remaining notes are on the crystal's structure and ground state.", "r²SCAN puts the magnetic metals Cr, Fe and Co too low in energy beside many of their compounds, so one that has been made can seem unstable, most of all where that element is among its competing phases.", "r²SCAN can give a metal moments that are too large, or that the real one lacks, and can choose the wrong order."], "values": {"anisotropy_constant_MJ_per_m3": 0.38, "anisotropy_energy_meV_per_magnetic_atom": 0.2, "easy_axis": "b", "hard_axis": "[1 0 −3]", "direction_is_clear_of_the_k_point_error": true, "anisotropy_field_T": 1.8, "magnetic_hardness_parameter": 1.29, "bound_on_the_energy_product_kJ_per_m3": 57, "spin_magnetisation_T": 0.53, "orbital_moments_μB": {"spins along b": {"Hf": -0.013, "Fe": 0.061, "Pd1": 0.021, "Pd2": 0.015, "Pd3": 0.013, "Pd4": 0.011}, "spins along [0.53 0 1]": {"Hf": -0.013, "Fe": 0.067, "Pd1": 0.024, "Pd2": 0.016, "Pd3": 0.011, "Pd4": 0.007}}}, "structure": {"cell": {"a": 13.867, "b": 3.981, "c": 6.258, "beta": 107.85}, "sites": [["Hf", "2a", 0, 0, 0], ["Fe", "4i", 0.2776, 0, 0.3493], ["Pd", "4i", 0.1037, 0, 0.4616], ["Pd", "4i", 0.1819, 0, 0.9204], ["Pd", "4i", 0.3554, 0, 0.7998], ["Pd", "4i", 0.4563, 0, 0.2724]], "relaxed_in": "r²SCAN", "starting_structure": "a calculated one from the Alexandria database"}, "ground_state": {"method": "r²SCAN", "program": "dft", "energy_above_hull_meV_per_atom": 49, "magnetic_order": "ferromagnetic"}, "notes_on_the_results": {"notes": ["Spin–orbit coupling is added to the collinear state by second variation. In r²SCAN the spin moments within atomic spheres are Hf −0.10, Fe 3.45, Pd1 0.20, Pd2 0.16, Pd3 0.14, Pd4 0.09 μB.", "The easiest direction is b. Spins along [0.53 0 1] cost 0.195 meV per magnetic atom more, and along [1 0 −3], the hardest, 0.316. The barrier between the first two is K = 0.380 MJ/m³, to within about 0.042 from the k-points and how they are summed.", "In meV per magnetic atom, the energy along [0.53 0 1] less that along b is made of +0.152 from spin–orbit coupling in second variation with smearing, −0.007 from removing the smearing and +0.050 from the dipolar fields between the atoms (without a sample's shape). Half the change in each element's spin–orbit energy is Hf +0.054, Fe +0.016, Pd +0.071. That splits what two elements cause together equally between them, and would add up to the first part if second order were exact.", "Orbital moments are means over a site's atoms, projected on orthogonalised (Löwdin) atomic orbitals, in second variation, and positive where parallel to the atom's spin.", "The dipolar part is summed over the spin density of the run without spin–orbit coupling. It leaves out each atom's field on itself, taking an atom to be all the points that lie nearest to it.", "In its projected form, r²SCAN sees the spin density only along the direction that is being tested, so a tilt of the spins away from that direction has no exchange field.", "The finest k-mesh has 2,160 points. The directions' energies are summed on it by tetrahedra, which have no smearing but converge more slowly with the k-mesh. The density, the spin and orbital moments and the elements' shares have a Gaussian smearing of 0.1 eV. The PAW data and the cutoff, of 561 eV, are the defaults of the DFT code."]}, "run_times": {"this_property": ["r²SCAN single point (11 atoms, 270 k-points, spin-polarised): 32 s on 8 vCPUs (Intel Xeon).", "NumPy and SciPy, dipolar sum over the spin density: 4 s on 8 vCPUs (Intel Xeon).", "r²SCAN single point with force-theorem magnetic anisotropy, continued from the converged state (11 atoms, 270 k-points, 2,160-point k-mesh for the non-self-consistent bands, spin-polarised): 6.5 min on 8 vCPUs (Intel Xeon).", "Together these used 57 vCPU-minutes."]}}